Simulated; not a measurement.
{"formula": "Sc6TeO12", "space_group": "R-3", "property": "Seebeck coefficient against doping and temperature", "of": {"carriers": "holes"}, "method": {"name": "Boltzmann equation at a constant relaxation time, on r²SCAN's bands with spin–orbit coupling", "program": "The DFT code and BoltzTraP2 26.3.1"}, "notes": ["BoltzTraP2 interpolated the bands from 126 k-points that symmetry leaves distinct, and misses further points near the edges by about 3 meV.", "Each mass is that of one parabolic band with as many holes and the same conductivity or Seebeck coefficient.", "The values without an axis are for grains of all orientations side by side.", "While one sign of carrier conducts, the coefficient depends on how the relaxation time changes with energy, and not on its length. The second set of values has scattering in proportion to the density of states, which in doped crystals missed measurements by more, nearly always falling short, and sometimes had the wrong sign.", "Doping only moves the Fermi level in the static crystal's bands, which is crude at 10²¹ per cm³. Phonon drag and polarons are left out, and whether the crystal can be so doped or so heated isn't calculated.", "The remaining notes are on the crystal's structure and ground state.", "The gap in r²SCAN is typically 20 to 30% too narrow, by our tests."], "caution": "Some of these results are doubtful; see the notes after them.", "structure": {"cell": {"a": 9.253, "c": 8.734}, "sites": [["Sc", "18f", 0.0342, 0.2491, 0.64], ["Te", "3a", 0, 0, 0], ["O", "18f", 0.0252, 0.2182, 0.3959], ["O", "18f", 0.0286, 0.1881, 0.8821]], "relaxed_in": "r²SCAN", "starting_structure": "a calculated one from the Materials Cloud three-dimensional crystals database, as copied in the data set Massive Atomic Diversity"}, "values": {"net_doping_per_cm3": [1e+18, 1e+19, 1e+20, 1e+21], "seebeck_coefficient_microvolt_per_K": {"300 K": [769, 571, 375, 187], "600 K": [840, 641, 443, 246], "900 K": [874, 676, 477, 279]}, "seebeck_coefficient_with_scattering_by_density_of_states_microvolt_per_K": {"300 K": [649, 451, 259, 110], "600 K": [784, 586, 389, 204], "900 K": [844, 646, 448, 255]}, "seebeck_coefficient_by_axis_microvolt_per_K": {"a": {"300 K": [807, 609, 410, 212], "600 K": [858, 660, 462, 263], "900 K": [884, 686, 488, 289]}, "c": {"300 K": [728, 530, 334, 152], "600 K": [805, 606, 408, 212], "900 K": [849, 651, 453, 256]}}, "conductivity_over_relaxation_time_1e18_per_ohm_m_s": {"300 K": [0.0063, 0.063, 0.62, 5.6], "600 K": [0.0043, 0.043, 0.42, 4.0], "900 K": [0.0034, 0.034, 0.34, 3.3]}, "conductivity_over_relaxation_time_by_axis_1e18_per_ohm_m_s": {"a": {"300 K": [0.0049, 0.049, 0.49, 4.9], "600 K": [0.0041, 0.041, 0.41, 4.0], "900 K": [0.0035, 0.035, 0.35, 3.5]}, "c": {"300 K": [0.009, 0.09, 0.87, 6.8], "600 K": [0.0045, 0.045, 0.45, 4.0], "900 K": [0.0031, 0.031, 0.31, 2.9]}}, "fermi_level_below_the_valence_band_top_eV": {"300 K": [-0.16, -0.1, -0.04, 0.03], "600 K": [-0.39, -0.27, -0.15, -0.03], "900 K": [-0.64, -0.46, -0.28, -0.1]}, "conductivity_mass_in_electron_masses": {"300 K": [4.5, 4.5, 4.6, 5.1], "600 K": [6.6, 6.6, 6.6, 7.0], "900 K": [8.3, 8.3, 8.3, 8.6]}, "seebeck_mass_in_electron_masses": {"300 K": [8.5, 8.5, 8.5, 8.6], "600 K": [7.3, 7.3, 7.3, 7.1], "900 K": [6.3, 6.3, 6.3, 6.2]}, "highest_power_factor_over_relaxation_time_1e10_W_per_m_K2_s": {"300 K": 19, "600 K": 24, "900 K": 26}, "doping_at_that_power_factor_per_cm3": {"300 K": 1e+21, "600 K": 1e+21, "900 K": 1e+21}, "seebeck_coefficient_at_that_power_factor_microvolt_per_K": {"300 K": 187, "600 K": 246, "900 K": 279}, "gap_of_these_bands_eV": 4.31}, "ground_state": {"method": "r²SCAN", "program": "dft", "energy_above_hull_meV_per_atom": 0, "magnetic_order": "none"}, "notes_on_the_results": {"notes": ["The bands have a gap of 4.31 eV, against a gap of 4.31 eV without spin–orbit coupling.", "Within 0.3 eV of their top, the valence bands have maxima at Γ (one valley), at a point near k = (0.58, −0.35, 0.18) (6 valleys, 0.12 eV lower), at a point near k = (0.68, −0.52, 0.35) (6 valleys, 0.20 eV lower) and at Γ (one valley, 0.25 eV lower). Here k is in the reciprocal axes of the conventional cell. Valleys with a barrier of under 15 meV between them count as one.", "The highest power factor is sought among the dopings of 10¹⁷ to 10²¹ per cm³ that give the coefficient the carriers' own sign, and leave the Fermi level within 0.5 eV of the gap. At 300, 600 and 900 K it is still rising at one of those limits."], "on_the_method": {"known_error": "In our only tests with gaps over 1 eV in r²SCAN, on three oxides and TiCoSb, whose gaps reach 2.2 eV, it fell short of all 14 measured coefficients, typically by a third."}}, "run_times": {"this_property": ["r²SCAN+SOC single point with band energies, 3 runs (19 atoms, 54 k-points): from 10 s (bands at 3 k-points) to 54 s (bands at 123 k-points) on 16 vCPUs (AMD EPYC), summing to 78 s.", "BoltzTraP2, band interpolation and Boltzmann transport (19 atoms, 18 bands, 126 irreducible k-points): 5 s on 4 vCPUs (AMD EPYC).", "BoltzTraP2, band interpolation and search for valleys (19 atoms, 18 bands, 126 irreducible k-points): 3 s on 4 vCPUs (AMD EPYC).", "Together these used 21 vCPU-minutes."]}}